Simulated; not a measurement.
{"formula": "Ni12GaSi3", "space_group": "P4/mmm", "property": "orbital make-up of the electronic states", "method": {"name": "r²SCAN, with Löwdin's projections of the states", "program": "our DFT code", "known_error": "In our tests on 61 crystals, our DFT code and VASP agreed within 0.05 eV on a centre and 1 point on a share nine times in ten, but another choice of orbitals often changes a share by 10 to 60% of itself, and typically moves a centre by 0.1 eV, or by 0.3 for an early metal's d and 0.7 for a metal's p."}, "notes": ["Our DFT code projects the states on free atoms' orbitals, made orthogonal by Löwdin's method, and our own script averages over energy, so counts and shares are approximate.", "A shell's centre is the mean energy of the middle 80% of its filled states, over all its element's atoms, and its marks are the means around their 10% and 90% points. Its count includes its share of the bonds, so a formally empty shell has one too.", "Energies are from the Fermi level, and states are counted down to −12 eV, or −17 for Ga 4s, Ga 4p and Si 3p. A shell may have gaps between its marks, so its centre is a mean and needn't be a level. Weight in a distant band can pull a mark far out, and the centre too.", "Densities of states are of both spins, and are converged to about 5%, except beside narrow peaks and in dips. Those at the Fermi level are averaged over about 0.1 eV, so beside a steep edge they take in its tail.", "The rest of the states lies in shells that aren't named, such as most elements' outer s, or in no orbital, as between the atoms. Most metals' empty p shells aren't projected on, so their neighbours' counts and shares take in part of that weight."], "caution": "The crystal's structure or ground state is in some doubt; see the notes after the results.", "values": {"filled_shells": {"Ni 3d": {"electrons_per_atom": 8.9, "centre_eV": -2.14, "lower_mark_eV": -4.2, "upper_mark_eV": -0.7}, "Ga 4s": {"electrons_per_atom": 1.3, "centre_eV": -7.38, "lower_mark_eV": -9.9, "upper_mark_eV": -1.9}, "Ga 4p": {"electrons_per_atom": 2.5, "centre_eV": -4.41, "lower_mark_eV": -7.8, "upper_mark_eV": -1.9}, "Si 3p": {"electrons_per_atom": 3.0, "centre_eV": -5.11, "lower_mark_eV": -7.6, "upper_mark_eV": -2.3}}, "states_at_the_fermi_level_per_eV_per_atom": 0.56, "mean_states_per_eV_per_atom_in_ranges_from_the_fermi_level": {"−1.5 to 0 eV": 1.82, "−0.3 to 0 eV": 0.66, "0 to 0.3 eV": 0.42, "0 to 1.5 eV": 0.43}, "shares_at_the_fermi_level_percent": {"Ni 3d": 96, "Si 3p": 2, "Ga 4p": 1, "the rest": 1}, "states_at_the_fermi_level_per_eV_per_atom_of_its_element": {"Ni 3d": 0.71, "Ga 4s": 0.018, "Ga 4p": 0.047, "Si 3p": 0.061}}, "structure": {"cell": {"a": 3.483, "c": 13.933}, "sites": [["Ni", "1a", 0, 0, 0], ["Ni", "1b", 0, 0, 0.5], ["Ni", "2g", 0, 0, 0.2535], ["Ni", "4i", 0, 0.5, 0.1302], ["Ni", "4i", 0, 0.5, 0.3763], ["Ga", "1c", 0.5, 0.5, 0], ["Si", "1d", 0.5, 0.5, 0.5], ["Si", "2h", 0.5, 0.5, 0.2508]], "relaxed_in": "r²SCAN", "starting_structure": "a calculated one from the Alexandria database"}, "ground_state": {"method": "r²SCAN", "program": "our DFT code", "energy_above_hull_meV_per_atom": 0, "magnetic_order": "ferromagnetic", "kind_of_order_is_decided_in_this_method": false}, "notes_on_the_results": {"notes": ["Within 1.5 eV of the Fermi level the density of states, per eV and atom and averaged over about 0.1 eV, is highest (3.00) at −1.40 eV. It stays above half of that from −1.73 to −0.68 eV, which reaches beyond those 1.5 eV. Within 1.5 eV of the Fermi level it is lowest (0.27) at +0.35 eV.", "The remaining notes are on the crystal's structure and ground state.", "The magnetic order is undecided, since the lowest states are too close to rank with confidence. DFT often gives a metal weak moments that the real one lacks, so this one's may not be real."]}, "run_times": {"this_property": ["Our DFT code, r²SCAN single point with density of states (16 atoms, 300 k-points, 1,805-point k-mesh for the density of states, spin-polarised): 1.7 min on 16 vCPUs (Intel Xeon)."]}}